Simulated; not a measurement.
{"formula": "ZrPtGa", "space_group": "P-62c", "property": "surface energy and work function", "of": {"face": "(1 0 -1 0)", "terminations": ["half a plane of Ga, with 2 Pt at 0.41 Å beneath it as cut", "half a plane of Ga, with Zr at 1.52 Å beneath it as cut"]}, "method": {"name": "r²SCAN on a slab", "program": "dft", "known_error": "In our r²SCAN tests, work functions were 0.2 eV too low on average and up to 0.7 (37 faces of 16 crystals), and five elements' mean surface energies within 21% of measurement; compounds' are untested."}, "notes": ["The surface stress is rough: in our test on one face of a metal, it went from 0.8 to 1.9 N/m with the mesh and the thickness.", "The cut leaves half of one plane on each side, and a face that ends in a whole plane can have very different values.", "The cut breaks 19.6 Zr–Ga (2.99 to 3.15 Å), 11.8 Pt–Ga (2.61 to 2.67 Å), 11.8 Zr–Pt (2.79 to 2.88 Å) and 3.9 Zr–Zr (3.58 Å) bonds per nm², for the two new faces together.", "The slab's two sides differ, so its energy and stress are their means, and any pair of numbers is in the order of the terminations.", "The slab is bare and stoichiometric. A learned potential (PET-OMat) chose its cut and starting positions, from which r²SCAN relaxed it, with its middle held. A reconstruction may have been missed, and no other thickness was tried.", "The values leave out spin–orbit coupling."], "values": {"mean_surface_energy_J_per_m2": 2.04, "work_function_eV": [4.5, 4.23], "mean_tensile_surface_stress_averaged_over_directions_N_per_m": 1.5, "outer_atoms_move_out_from_slab_middle_A": [{"Ga": 0.07}, {"Ga": -0.48}]}, "structure": {"cell": {"a": 7.156, "c": 7.122}, "sites": [["Zr", "6h", 0.0219, 0.4087, 0.25], ["Pt", "2b", 0, 0, 0.25], ["Pt", "4f", "1/3", "2/3", 0.5316], ["Ga", "6g", 0.7332, 0, 0]], "relaxed_in": "r²SCAN", "starting_structure": "a calculated one from the Materials Project", "slab": {"atoms": 72, "thickness_A": 12.4, "surface_cell": {"a": 7.12, "b": 14.31, "gamma": 90.0}}}, "ground_state": {"method": "r²SCAN", "program": "dft", "energy_above_hull_meV_per_atom": 0, "magnetic_order": "none"}, "notes_on_the_results": {"notes": ["Another cut of this face gives 1.99 J/m², as the mean of its two sides.", "Another cut of this face gives 2.11 J/m².", "The remaining notes are on the crystal's structure and ground state.", "Spin–orbit coupling takes the ground state's density of states at the Fermi level from 0.36 to 0.27 per eV per atom."]}, "run_times": {"this_property": ["The learned potential PET-OMat, first guess at the structure, which DFT may not use (18 atoms): 7 s on 4 vCPUs (Intel Xeon).", "The learned potential PET-OMat, screening and relaxations of candidate slabs, 3 runs (at most 112 atoms): from 70 s (1 face) to 3.3 min (12 faces) on 16 vCPUs (AMD EPYC), summing to 5.8 min.", "r²SCAN relaxation in a fixed cell, 5 runs (cell with vacuum): from 39 s (36 atoms, 36 k-points, 5 steps) to 3.9 min (90 atoms, 12 k-points, 6 steps) on 16 vCPUs (AMD EPYC), summing to 11 min.", "r²SCAN single point, 2 runs: 8 s (18 atoms, 780 k-points) and 9 s (90 atoms, 30 k-points, cell with vacuum) on one H100 GPU.", "r²SCAN single point, 7 runs: from 25 s (18 atoms, 640 k-points) to 3.0 min (72 atoms, 32 k-points, cell with vacuum) on 16 vCPUs, summing to 10 min.", "Together these used 7.2 vCPU-hours and 17 s of an H100.", "These runs were for 5 cuts of its faces together."]}}